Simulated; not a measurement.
{"formula": "Sr2AcReO6", "space_group": "P-1", "property": "refractive index and optical absorption", "method": {"name": "r²SCAN by independent particles, moved to HSE06's gap, without excitons, local fields, phonons or spin–orbit coupling", "program": "dft", "known_error": "We have no test on magnets, and in our tests on 54 other crystals with direct gaps over 1.2 eV, it missed the refractive index measured below the gap by 3% on average."}, "notes": ["Spin–orbit coupling, which is left out, may change the gap and this spectrum.", "The onsets share the error of HSE06's gap. In our one test on a magnet of a 4d or 5d metal HSE06's gap was about 2 eV wider than the measured one, and in 44 magnetic insulators of 3d metals it missed by 0.7 eV on average.", "The remaining notes are on the crystal's structure and ground state.", "The magnetic orders were compared without spin–orbit coupling, which is strong on Re, and can change which is lowest.", "r²SCAN can choose the wrong magnetic order, or give one to a crystal that really has none."], "caution": "Some of these results are doubtful; see the notes after them.", "values": {"refractive_index_at_long_wavelengths": 2.2, "electronic_permittivity": 4.83, "refractive_index_at_589_nm": 2.03, "refractive_index_at_589_nm_by_polarisation": {"at 13° from a": 1.82, "at 56° from b": 1.98, "at 32° from c": 2.25}, "birefringence_at_long_wavelengths": 0.164, "birefringence_at_589_nm": 0.433, "abbe_number": null, "onset_of_direct_absorption_at_1_per_μm_eV": 1.48, "onset_above_band_gap_eV": 0.24, "onset_of_direct_absorption_at_10_per_μm_eV": 1.56, "direct_absorption_at_589_nm_per_μm": 0.36, "efficiency_of_an_ideal_solar_cell_0.5_μm_thick_by_direct_absorption_percent": 22.2}, "structure": {"cell": {"a": 5.859, "b": 5.903, "c": 6.001, "alpha": 62.04, "beta": 62.69, "gamma": 63.01}, "sites": [["Sr", "2i", 0.2696, 0.257, 0.274], ["Ac", "1a", 0, 0, 0], ["Re", "1h", 0.5, 0.5, 0.5], ["O", "2i", 0.1788, 0.3812, 0.6835], ["O", "2i", 0.2918, 0.8139, 0.6396], ["O", "2i", 0.3812, 0.7167, 0.1844]], "relaxed_in": "r²SCAN", "starting_structure": "a guess, made by putting other elements into a structure that a learned potential had relaxed, and scaling its cell"}, "ground_state": {"method": "r²SCAN", "program": "dft", "energy_above_hull_meV_per_atom": 133, "magnetic_order": "antiferromagnetic"}, "notes_on_the_results": {"notes": ["Every transition is moved up by 1.09 eV, which makes the least direct gap 1.33 eV, as in HSE06. The band gap in HSE06 is 1.24 eV, and without phonons nothing is absorbed between the two.", "The transition across r²SCAN's least direct gap is forbidden or nearly so: its Kane energy 2|p|²/m is under 0.01 eV. No transition at that point up to 3.0 eV higher has a mean Kane energy of 1 eV.", "Some polarisation reaches 1 per μm at 1.42 eV, and at 1.52 eV all of them do, a spread of 0.10 eV. The first polarisation lies at 37° from a and the last at 45° from c, 85° apart.", "Up to 8 eV, the mean ε₂, smoothed by 0.1 eV, has peaks of 2.8 at 1.6 eV, 2.0 at 2.9 eV and 3.7 at 6.1 eV.", "Light of 589 nm lies above the direct gap, so the index there is the real part of a complex one, which we haven't tested and which can change fast with the wavelength. The mean index rises by 0.4545 from 656 to 486 nm, for an Abbe number of 2.3, which doesn't count, since the crystal absorbs at or near those wavelengths.", "Sunlight (AM1.5G) offers 37.9 mA/cm² above the band gap of 1.24 eV, of which a film 500 nm thick on a mirror, with no reflection at its front, absorbs 25.7 by direct transitions. With only the radiative loss of a perfect absorber with that gap, a film's efficiency would be 22.2%. That is as uncertain as the absorption near the edge.", "The shift exceeds the gap that it corrects, so the strength of the absorption near the edge is uncertain. Where that absorption is strong, the index is uncertain too, even at long wavelengths. In a magnet one shift for all transitions is crude, and those within an ion's own shell, which colour many such crystals, are missing. If p, d or f levels of Re form a band edge, spin–orbit coupling mixes them, which can brighten a weak or forbidden transition, though not one that parity forbids, and can shrink the spread between polarisations.", "HSE06 can hold up moments and open a false gap in a compound of a 4d or 5d metal that is really a metal, as many ruthenates and molybdates are.", "The remaining notes are on the crystal's structure and ground state.", "The crystal's relaxation began in space group C2/m with 10 atoms in the primitive cell, and didn't keep that symmetry.", "Without a U, the gap in r²SCAN of a compound with moments on an open d shell can be several times too narrow."]}, "run_times": {"this_property": ["HSE06 single point with band energies (20 atoms, 24 k-points, bands at 5 k-points, spin-polarised): 86 s on 32 vCPUs (Intel Xeon).", "r²SCAN single point with independent-particle optics, 2 runs (20 atoms, 126 k-points, spin-polarised): 66 s (1 k-point for the optics, 78 empty bands) and 39 min (119 empty bands, k·p interpolation between the k-points) on 16 vCPUs (Intel Xeon).", "Together these used 12 vCPU-hours."]}}